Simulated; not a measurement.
{"formula": "SiB6", "space_group": "Pm-3m", "property": "relaxed structure and ground state", "method": {"name": "r²SCAN+D3", "program": "dft", "in_general": "The crystal is relaxed with density functional theory in a plane-wave PAW code, using r²SCAN+D3, with spin. That is r²SCAN, a meta-GGA functional, with the D3(BJ) correction for dispersion forces. DFT starts from a learned potential's guess (PET-MAD or PET-OMat) where that lies near the starting structure, and from the starting structure too where the guess goes far. A few collinear magnetic orders are tried wherever a moment survives, and the relaxation keeps the starting symmetry unless such an order lowers it. All this is at 0 K, for perfectly ordered crystals, without zero-point energy, spin–orbit coupling or a Hubbard U. D3 adds an attraction between pairs of atoms, whose strength goes by their elements and their numbers of neighbours. It is used with Becke–Johnson damping and without its three-body term. D4 has one, but its pair terms differ too, since they depend on charges and have other fitted numbers. In the binding between layers, chains or molecules, that difference outweighed the triples in about half of 38 crystals that we compared. For some elements the pairs' strength can change abruptly with the number of neighbours, which put steps of up to 75 meV per atom in the energies of their measured crystals as we scaled the cells. Such steps turned up with Cr, Mn, Fe, Co, Ni, Ge, Mo, Tc, Ru, Pd, In, Sn, W, Re, Tl and Pb, though seldom with some of them."}, "caution": "Some of these results are doubtful; see the notes after them.", "structure": {"cell": {"a": 4.115}, "sites": [["Si", "1a", 0, 0, 0], ["B", "6f", 0.2002, 0.5, 0.5]], "relaxed_in": "r²SCAN+D3", "starting_structure": "a calculated one from the Materials Project", "before_relaxation": {"space_group": "Pm-3m", "cell": {"a": 4.134}, "sites": [["Si", "1a", 0, 0, 0], ["B", "6f", 0.2, 0.5, 0.5]]}}, "values": {"volume_Å3_per_atom": 9.95, "density_g_per_cm3": 2.21, "formation_energy_eV_per_atom": 0.505, "band_gap_eV": 0.12, "least_direct_gap_eV": 0.79, "magnetic_order": "none"}, "notes_on_the_results": {"notes": ["Relaxed SiB₆: space group Pm-3m, 7 atoms in the primitive cell, 9.95 Å³ per atom, 2.21 g/cm³", "Neighbours: Si has 24 B at 3.02 Å. B has 5 B (1 at 1.65 and 4 at 1.74 Å).", "Formation energy: 0.505 eV per atom, from Si (space group Fd-3m) and α-rhombohedral B (space group R-3m).", "D3's coefficients for Si aren't steady in this crystal. As its lengths go from 85% to 102%, their change moves D3's energy by 28 meV per atom, by the program s-dftd3. In our tests of HSE06+D3, crystals in which it moved by over 8 meV per atom typically came out 2% larger in volume than in r²SCAN+rVV10, and others 3% smaller. So this cell and its energy may be false.", "Magnetism: no moments survive from a start with parallel spins.", "Band gap (r²SCAN+D3): 0.12 eV, indirect, from X to M. The least direct gap is 0.79 eV, at X."], "on_the_method": {"caveats": ["D3's coefficients for Si aren't steady in this crystal. As its lengths go from 85% to 102%, their change moves D3's energy by 28 meV per atom, by the program s-dftd3. In our tests of HSE06+D3, crystals in which it moved by over 8 meV per atom typically came out 2% larger in volume than in r²SCAN+rVV10, and others 3% smaller. So this cell and its energy may be false.", "D3's coefficients change steeply with this crystal's size, which may have given it a false cell, energy, modulus or magnetic order.", "This cubic structure comes from an early report, and calculations find it mechanically unstable. Real SiB₆ is a far larger, disordered orthorhombic crystal."]}}, "run_times": {"this_calculation": ["The learned potential PET-MAD, first guess at the structure, which DFT may not use (7 atoms): 17 s on 4 vCPUs (AMD EPYC).", "r²SCAN+D3 single point, 3 runs (7 atoms): from 5 s (256 k-points, light settings) to 6 s (256 k-points, spin-polarised, light settings) on 4 vCPUs (Intel Xeon), summing to 17 s.", "r²SCAN+D3 relaxation, 2 runs (7 atoms): 5 s (9×9×9 k-mesh, 2 steps) and 7 s (256 k-points, 6 steps) on 4 vCPUs (Intel Xeon).", "r²SCAN+D3 single point with band energies, 3 runs (7 atoms, 500 k-points): from 5 s (bands at 7 k-points) to 6 s (bands at 22 k-points) on 4 vCPUs (Intel Xeon), summing to 17 s.", "s-dftd3, D3 dispersion energies at several volumes (7 atoms): 1 s on 4 vCPUs (AMD EPYC).", "Together these used 4.3 vCPU-minutes."]}}